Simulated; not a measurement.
{"formula": "Ti2Sn", "space_group": "I4/mmm", "property": "orbital make-up of the electronic states", "method": {"name": "r²SCAN, with Löwdin's projections of the states", "program": "our DFT code", "known_error": "In our tests on 61 crystals, our DFT code and VASP agreed within 0.05 eV on a centre and 1 point on a share nine times in ten, but another choice of orbitals often changes a share by 10 to 60% of itself, and typically moves a centre by 0.1 eV, or by 0.3 for an early metal's d and 0.7 for a metal's p."}, "notes": ["Our DFT code projects the states on free atoms' orbitals, made orthogonal by Löwdin's method, and our own script averages over energy, so counts and shares are approximate.", "A shell's centre is the mean energy of the middle 80% of its filled states, over all its element's atoms, and its marks are the means around their 10% and 90% points. Its count includes its share of the bonds, so a formally empty shell has one too.", "Energies are from the Fermi level, and states are counted down to −17 eV. A shell may have gaps between its marks, so its centre is a mean and needn't be a level. Weight in a distant band can pull a mark far out, and the centre too.", "Densities of states are of both spins, and are converged to about 5%, except beside narrow peaks and in dips. Those at the Fermi level are averaged over about 0.1 eV, so beside a steep edge they take in its tail.", "The rest of the states lies in shells that aren't named, such as most elements' outer s, or in no orbital, as between the atoms. Most metals' empty p shells aren't projected on, so their neighbours' counts and shares take in part of that weight.", "These states are calculated without spin–orbit coupling, which would split Sn 5p."], "caution": "The crystal's structure or ground state is in some doubt; see the notes after the results.", "structure": {"cell": {"a": 3.47, "c": 9.144}, "sites": [["Ti", "4e", 0, 0, 0.3288], ["Sn", "2a", 0, 0, 0]], "relaxed_in": "r²SCAN", "starting_structure": "a calculated one from the Alexandria database"}, "values": {"filled_shells": {"Ti 3d": {"electrons_per_atom": 3.0, "centre_eV": -1.38, "lower_mark_eV": -3.8, "upper_mark_eV": -0.5}, "Sn 5s": {"electrons_per_atom": 1.4, "centre_eV": -8.15, "lower_mark_eV": -9.7, "upper_mark_eV": -4.7}, "Sn 5p": {"electrons_per_atom": 3.1, "centre_eV": -3.17, "lower_mark_eV": -5.7, "upper_mark_eV": -1.0}}, "states_at_the_fermi_level_per_eV_per_atom": 0.73, "mean_states_per_eV_per_atom_in_ranges_from_the_fermi_level": {"−1.5 to 0 eV": 1.08, "−0.3 to 0 eV": 0.42, "0 to 0.3 eV": 1.45, "0 to 1.5 eV": 1.04}, "shares_at_the_fermi_level_percent": {"Ti 3d": 85, "Sn 5p": 6, "Sn 5s": 1, "the rest": 8}, "states_at_the_fermi_level_per_eV_per_atom_of_its_element": {"Ti 3d": 0.93, "Sn 5s": 0.028, "Sn 5p": 0.12}}, "ground_state": {"method": "r²SCAN", "program": "our DFT code", "energy_above_hull_meV_per_atom": 45, "magnetic_order": "antiferromagnetic"}, "notes_on_the_results": {"notes": ["Within 1.5 eV of the Fermi level the density of states, per eV and atom and averaged over about 0.1 eV, is highest (2.52) at −0.85 eV. It stays above half of that from −1.18 to −0.68 eV. Within 1.5 eV of the Fermi level it is lowest (0.34) at −0.25 eV.", "The remaining notes are on the crystal's structure and ground state.", "The crystal lies 45 meV per atom above another structure of this formula, a measured one (COD 1527932) in space group P6_3/mmc.", "DFT often gives a metal weak moments that the real one lacks, so this one's may not be real.", "In its magnetic order, a distortion strains the crystal by up to 0.8%, which is averaged out in the structure that is given."]}, "run_times": {"this_property": ["Our DFT code, r²SCAN single point with density of states (6 atoms, 448 k-points, 3,150-point k-mesh for the density of states, spin-polarised): 23 s on 16 vCPUs (Intel Xeon)."]}}